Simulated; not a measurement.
{"formula": "Li3AgNp2Se6", "space_group": "C2/m", "property": "magnetic ground state among collinear orders", "method": {"name": "r²SCAN", "program": "dft", "known_error": "On compounds of Ce, Yb and the actinides in our tests, it told rightly whether a magnet has a net moment or is an antiferromagnet in 29 of 41, and gave moments to 30 of 43 that have no magnetic order."}, "notes": ["The moments are spins alone, and a site's is that within a sphere whose radius is about 0.4 of its atom's shortest bond.", "A label such as Se1 counts that element's sites, in the structure's order.", "A partly filled 5f shell has several states in r²SCAN, and a calculation can end in one that is up to 0.1 eV per atom above the lowest, with another gap and another ranking of the magnetic orders.", "The moments on neptunium are the spins alone, without the orbital moment, which opposes the spin and is usually as large or larger. The real moments on neptunium, and their order, may be quite different, or they may vanish.", "r²SCAN puts the filled 5f levels of neptunium too high and the empty ones too low, so the real gap may be much wider than r²SCAN's."], "caution": "Some of these results are doubtful; see the notes after them.", "structure": {"cell": {"a": 7.02, "b": 12.125, "c": 6.91, "beta": 109.96}, "sites": [["Li", "2a", 0, 0, 0], ["Li", "4g", 0, 0.3357, 0], ["Ag", "2d", 0, 0.5, 0.5], ["Np", "4h", 0, 0.1667, 0.5], ["Se", "4i", 0.2389, 0, 0.7581], ["Se", "8j", 0.2426, 0.1727, 0.2475]], "relaxed_in": "r²SCAN", "starting_structure": "a calculated one from the Alexandria database"}, "values": {"magnetic_order": "antiferromagnetic", "kind_of_order_is_decided_in_this_method": false, "net_moment_μB_per_formula_unit": 0.0, "site_moments_μB": {"Np": [3.07, -3.07], "Se1": [0.06, -0.06], "Se2": [0.07, -0.07]}, "list_of_orders": [{"order": "the ground state's order (spins opposed in none of the Np–Np pairs at 4.05 Å and all at 6.90 Å)", "energy_meV_per_magnetic_atom": -0.7}, {"order": "parallel spins", "energy_meV_per_magnetic_atom": 0}, {"order": "spins opposed in 1/3 of the Np–Np pairs at 4.05 Å and all at 6.90 Å", "energy_meV_per_magnetic_atom": 4.8}, {"order": "spins opposed in 1/3 of the Np–Np pairs at 4.05 Å and 7/8 at 6.90 Å", "energy_meV_per_magnetic_atom": 4.9}, {"order": "spins opposed in all of the Np–Np pairs at 4.05 Å and half at 6.90 Å", "energy_meV_per_magnetic_atom": 13.0}]}, "ground_state": {"method": "r²SCAN", "program": "dft", "energy_above_hull_meV_per_atom": null}, "notes_on_the_results": {"notes": ["By their coarse meshes of k-points, the list's energies can be several meV off.", "The magnetic order is undecided, since the lowest states are too close to rank with confidence. One of them has a net moment of 6.0 μB per formula unit, and the values are for another. Spins are parallel out to 4.05 Å, and opposed in all of the Np–Np pairs at 6.90 Å and in none at 7.01 Å. The spins form alternating (001) layers, 6.5 Å apart.", "This is the lowest state found from 13 collinear starts. The list's distances and energies, per Np, are from rougher runs with fewer k-points, on the structure relaxed from parallel spins. With the full k-points, and relaxed only where that promised a gain, this state lies 0.7 meV per Np below parallel spins. Relaxing this order promised next to no gain, so its structure is the one to which the parallel start relaxed. The gap depends on the order: in r²SCAN and on the same k-points, another state, with a net moment of 6.0 μB per formula unit, has a gap that is 0.09 eV narrower. The list leaves out further states, from +5.1 up.", "The f electrons can settle in several states here, and a plain start needn't reach the lowest. So after a first relaxation and search of the magnetic orders, the DFT code searched for it, on coarse settings and with no symmetry imposed. The r²SCAN structure and order were then found again, starting from that search's orbitals. A lower state may still exist, as in a larger cell. The starts and orders that this record tells of are the second search's. Each search of the orbitals was also tried with a negligible U, of 10⁻⁶ eV, which can change where it ends. The crystal isn't compared with competing phases, since their orbitals weren't searched in that way. The ground state wasn't run with spin–orbit coupling, since such a run can't be started from chosen orbitals here."]}}